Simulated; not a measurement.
{"material": "amorphous SiO₂/largely crystalline HfO₂ with an oxide layer of Th, at 10.9×10¹⁴ cations/cm²", "family": "thinner and thicker dipole layers between amorphous silica and largely crystalline hafnia", "design": {"dopant": "Th", "codopant": null, "share": 50, "cations": 12}, "added_cations_1e14_per_cm2": {"Th": 10.88}, "method": "Learned potentials made this structure. NEP89 quenched the two films, and PET-MAD relaxed them, and then, with every mass set to 25 u, melted the middle of the stack at 5000 K, held it at 3200 K for 4.5 ps, cooled it to 1400 K in 9 ps and then to 100 K, and relaxed it. r²SCAN at 500 eV (PAW, Γ point, dipole correction) then relaxed it for up to 12 steps, towards 0.12 eV/Å. Atoms tagged 0 stayed where the potentials put them, and those tagged 2 moved as one body. The undoped stacks' and crystalline oxides' values were calculated beforehand in the DFT code, with the same PAW files. A threshold shift is the vacuum step of a blank, which is the same stack with a layer of HfO₂, less this stack's. The blank's layer has as many cations as this one. What HSE06 adds to the blank is taken from a blank with eight. No cell was tested for whether bonds still join the silica to the hafnia.", "check_against_measurements": "At this dose the method failed its check. With La, Al and Y, mean shifts from the blank were 0.37 V off, where predicting no shift gives 0.29, though the three came out in the measured order. From the stack with no layer, which wasn't the check's zero, they were 0.20 V off. The measured values were interpolated or scaled from other doses, and the other elements and quantities are unchecked at this one. No measured shift was compared for Th.", "limits": "There is no silicon channel, gate metal or fixed charge, and the layer was put at the interface by hand. The potentials have no explicit long-range electrostatics. PET-MAD's energies favour large dipoles more than r²SCAN's do, so it probably exaggerates differences between layers. The slab's free faces can set its gap. The melt's height is fixed by an assumed volume for each oxide, which the added thickness mostly repeats.", "note": "This is one small glass. Its step scatters from glass to glass by 0.6 to 1.2 V, depending on the layer, so only the mean of many is a prediction. A state's shares are as the DFT code divides it among the atoms, and another division would give other shares.", "zero_of_the_shifts": "The blank only adds HfO₂ to HfO₂, which should shift nothing, yet its vacuum step lies 0.41 ± 0.05 V from that of the stack with no layer, for an unknown cause. So the zero of these shifts is unsure by about that much, and those from the blank were mostly more negative than the measured ones.", "threshold_shift_of_all_cells_V": {"mean": -0.515, "standard_error": 0.069, "cells": 127, "mean_from_the_stack_with_no_layer": -0.105}, "r2SCAN": {"vacuum_step_hafnia_less_silica_eV": -1.688, "slab_gap_eV": 3.224, "highest_filled_state_shares": {"Si": 0.01, "O": 0.94, "Hf": 0.01, "Th": 0.04}, "lowest_empty_state_shares": {"Si": 0.0, "O": 0.42, "Hf": 0.58, "Th": 0.0}, "threshold_shift_V": 1.046, "largest_force_left_eV_per_angstrom": 0.111, "dopants": {"Th": {"effective_coordination_number": 6.33, "oxygen_bond_angstrom": 2.384, "share_of_its_oxygens_on_Si": 0.46, "share_of_its_oxygens_on_Hf": 0.5}}, "Si_O_Si_bridges": 38, "oxygens_on_one_Si": 20, "O_O_bonds": 0}, "structure_from_the_learned_potentials": {"cell_angstrom": [10.5, 10.5, 32.0], "elements": "Si Si O O Si O Si O Si Si O O O O O O Si O O Si O O Si O O O O O Si O O O O Si O O Si Si O O Si O Si Si O O Si Si O O O O O O Si O O O O O O O Si O O Si O Si Si O O Si O O O O O O Hf O Hf O O O Hf O O O O O O O Hf O O Hf O O O Hf O Hf Hf Hf Hf O Hf O Hf Hf O Hf O O O O O Hf O O Hf Hf O O Hf Hf O O O O O O O O O Hf Hf O O O Hf O Hf Hf O O Th O O O O Th O O O O O Th O O O Th O Th O Th O O Th O O Th O Th O Th O Th O Th", "tags": "010100001110000111011110010011111110011000011100010101100011100111101110222111122111211111221222111121221221211221212112212121111211122211211112111111111111111111111111111111111111", "positions_angstrom": [[4.026, 0.804, 6.384], [8.586, 2.86, 13.834], [7.85, 9.579, 5.538], [6.965, 7.063, 10.408], [6.425, 9.243, 6.296], [7.815, 1.216, 8.752], [9.622, 6.257, 6.213], [5.628, 2.714, 9.031], [3.722, 8.654, 9.952], [1.198, 1.623, 11.422], [0.966, 6.153, 11.913], [0.784, 2.546, 5.693], [5.471, 4.987, 5.744], [0.204, 5.222, 5.513], [9.85, 6.064, 7.832], [4.689, 7.644, 9.035], [6.948, 2.128, 9.75], [2.439, 9.516, 9.384], [6.724, 6.075, 7.805], [5.954, 6.586, 9.217], [10.278, 4.44, 9.987], [3.436, 3.694, 10.336], [9.42, 3.422, 10.919], [9.876, 7.841, 5.866], [8.093, 5.905, 5.704], [0.202, 8.453, 10.888], [2.8, 4.302, 5.632], [1.184, 4.244, 7.706], [6.979, 6.81, 12.043], [6.366, 1.318, 10.998], [1.397, 6.396, 9.397], [1.951, 1.526, 9.968], [4.625, 0.487, 12.831], [4.623, 3.956, 9.316], [5.367, 5.248, 9.947], [3.598, 0.368, 7.918], [8.024, 10.09, 8.662], [1.277, 7.303, 10.773], [5.646, 7.377, 12.772], [4.524, 2.376, 6.228], [1.084, 0.961, 5.996], [5.212, 10.276, 5.912], [9.383, 9.387, 6.108], [5.68, 0.042, 11.674], [6.925, 5.237, 12.499], [1.947, 2.742, 12.366], [1.238, 4.073, 6.094], [2.177, 0.593, 8.706], [4.113, 4.438, 7.885], [3.034, 8.929, 13.944], [6.049, 7.687, 5.897], [2.897, 7.634, 10.995], [2.629, 0.649, 5.516], [8.332, 9.681, 10.188], [6.152, 4.415, 13.662], [6.734, 9.429, 7.898], [9.28, 9.691, 7.713], [1.032, 0.646, 7.584], [7.934, 3.29, 10.318], [6.828, 9.474, 17.292], [1.128, 0.331, 12.371], [10.432, 10.447, 5.415], [4.257, 4.004, 6.328], [6.852, 9.779, 12.486], [8.482, 7.285, 12.546], [0.583, 10.296, 16.738], [1.384, 10.127, 15.309], [0.467, 5.274, 8.726], [1.66, 8.571, 14.691], [4.805, 9.639, 10.648], [9.097, 6.4, 15.843], [6.55, 6.152, 6.211], [5.502, 9.855, 25.773], [7.968, 8.436, 24.431], [2.952, 9.978, 25.886], [4.824, 6.149, 20.754], [1.744, 4.86, 19.88], [0.198, 1.276, 23.856], [4.447, 1.934, 17.103], [10.475, 10.006, 25.929], [9.804, 1.432, 25.576], [4.243, 0.136, 18.153], [0.208, 8.267, 23.837], [7.336, 4.758, 20.042], [9.571, 4.769, 25.444], [3.023, 2.748, 18.582], [8.938, 1.323, 14.075], [1.597, 6.561, 22.193], [1.186, 10.108, 22.108], [0.219, 4.865, 23.741], [3.064, 6.636, 25.814], [7.992, 4.584, 24.26], [0.254, 1.469, 21.681], [0.567, 3.095, 25.723], [8.437, 6.461, 25.904], [6.724, 10.04, 24.203], [9.386, 7.894, 18.462], [1.553, 4.844, 17.075], [5.421, 5.033, 23.743], [3.763, 4.579, 19.366], [5.532, 1.379, 23.968], [5.514, 7.966, 21.557], [4.207, 8.318, 25.325], [1.897, 3.091, 24.197], [5.413, 1.592, 21.74], [2.72, 8.345, 23.91], [1.608, 10.041, 24.28], [3.412, 6.414, 18.23], [4.259, 1.132, 25.577], [7.846, 10.102, 20.378], [9.608, 5.34, 18.474], [9.629, 8.111, 25.481], [0.377, 6.521, 25.785], [5.375, 8.303, 23.619], [2.797, 4.883, 23.97], [6.963, 3.042, 22.053], [5.784, 1.822, 26.585], [6.024, 4.819, 21.763], [7.082, 6.704, 17.792], [8.654, 3.041, 26.285], [6.933, 6.41, 24.387], [0.634, 4.867, 21.607], [8.043, 0.951, 24.856], [9.809, 6.344, 21.073], [4.326, 5.019, 25.479], [8.401, 6.597, 19.642], [0.328, 8.199, 13.807], [1.468, 3.038, 22.212], [1.46, 8.207, 20.005], [3.483, 3.096, 25.648], [8.816, 1.168, 21.406], [6.987, 6.6, 22.29], [6.414, 2.304, 16.75], [5.555, 6.848, 25.761], [2.737, 1.227, 24.056], [1.69, 6.545, 24.216], [8.027, 2.78, 20.229], [4.649, 3.514, 20.93], [6.015, 4.374, 26.265], [0.878, 1.337, 19.825], [8.273, 8.08, 16.636], [7.55, 8.708, 14.901], [0.4, 8.181, 21.636], [6.844, 2.889, 25.346], [6.42, 10.109, 22.097], [3.681, 0.885, 21.385], [8.215, 0.99, 16.766], [3.309, 2.83, 15.687], [4.554, 4.254, 13.43], [10.154, 1.974, 10.975], [1.437, 9.506, 17.818], [9.258, 9.508, 12.19], [4.257, 8.758, 20.267], [9.343, 3.778, 12.559], [9.15, 8.92, 21.218], [8.611, 2.921, 18.199], [0.242, 1.37, 16.936], [2.649, 10.367, 19.749], [4.434, 0.468, 15.557], [9.928, 3.403, 20.696], [8.659, 0.36, 18.783], [0.615, 3.248, 18.378], [6.962, 3.002, 13.651], [5.113, 8.283, 18.106], [4.905, 4.271, 17.679], [10.206, 5.956, 13.945], [4.699, 7.499, 16.034], [9.647, 9.6, 16.41], [2.918, 4.883, 12.1], [1.691, 7.421, 15.856], [6.514, 1.34, 20.062], [2.904, 1.08, 14.09], [8.985, 3.826, 15.108], [1.025, 6.954, 18.111], [6.179, 5.077, 15.157], [7.53, 4.607, 16.91], [6.856, 8.221, 20.012], [5.435, 8.959, 14.355], [1.915, 5.222, 14.154], [3.527, 5.32, 15.947]]}, "structure_after_r2SCAN": {"cell_angstrom": [10.5, 10.5, 32.0], "elements": "Si Si O O Si O Si O Si Si O O O O O O Si O O Si O O Si O O O O O Si O O O O Si O O Si Si O O Si O Si Si O O Si Si O O O O O O Si O O O O O O O Si O O Si O Si Si O O Si O O O O O O Hf O Hf O O O Hf O O O O O O O Hf O O Hf O O O Hf O Hf Hf Hf Hf O Hf O Hf Hf O Hf O O O O O Hf O O Hf Hf O O Hf Hf O O O O O O O O O Hf Hf O O O Hf O Hf Hf O O Th O O O O Th O O O O O Th O O O Th O Th O Th O O Th O O Th O Th O Th O Th O Th", "tags": "010100001110000111011110010011111110011000011100010101100011100111101110222111122111211111221222111121221221211221212112212121111211122211211112111111111111111111111111111111111111", "positions_angstrom": [[4.026, 0.804, 6.384], [8.625, 2.709, 13.681], [7.85, 9.579, 5.538], [6.949, 7.031, 10.38], [6.425, 9.243, 6.296], [7.815, 1.216, 8.752], [9.622, 6.257, 6.213], [5.628, 2.714, 9.031], [3.713, 8.667, 9.869], [1.246, 1.736, 11.384], [1.011, 6.152, 11.793], [0.784, 2.546, 5.693], [5.471, 4.987, 5.744], [0.204, 5.222, 5.513], [9.85, 6.064, 7.832], [4.676, 7.643, 8.97], [6.965, 2.142, 9.732], [2.402, 9.504, 9.338], [6.724, 6.075, 7.805], [5.934, 6.589, 9.194], [10.291, 4.458, 9.982], [3.431, 3.641, 10.292], [9.442, 3.414, 10.879], [9.876, 7.841, 5.866], [8.093, 5.905, 5.704], [0.204, 8.494, 10.884], [2.8, 4.302, 5.632], [1.184, 4.244, 7.706], [7.027, 6.664, 11.992], [6.39, 1.34, 10.982], [1.407, 6.43, 9.33], [1.991, 1.558, 9.937], [4.61, 0.516, 12.708], [4.62, 3.938, 9.298], [5.278, 5.278, 9.947], [3.598, 0.368, 7.918], [8.024, 10.09, 8.662], [1.271, 7.363, 10.696], [5.761, 7.253, 12.813], [4.524, 2.376, 6.228], [1.084, 0.961, 5.996], [5.212, 10.276, 5.912], [9.383, 9.387, 6.108], [5.645, 0.056, 11.559], [6.889, 5.061, 12.305], [1.888, 2.967, 12.263], [1.238, 4.073, 6.094], [2.177, 0.593, 8.706], [4.113, 4.438, 7.885], [3.266, 8.682, 13.806], [6.049, 7.687, 5.897], [2.913, 7.643, 10.924], [2.629, 0.649, 5.516], [8.297, 9.676, 10.185], [6.163, 4.199, 13.468], [6.734, 9.429, 7.898], [9.28, 9.691, 7.713], [1.032, 0.646, 7.584], [7.959, 3.306, 10.273], [6.85, 9.36, 16.68], [1.359, 0.491, 12.383], [10.432, 10.447, 5.415], [4.257, 4.004, 6.328], [6.761, 9.717, 12.366], [8.565, 7.064, 12.437], [0.787, 10.325, 16.502], [1.628, 10.132, 15.094], [0.467, 5.274, 8.726], [1.856, 8.552, 14.526], [4.794, 9.681, 10.505], [9.037, 6.283, 15.555], [6.55, 6.152, 6.211], [5.691, 9.972, 25.559], [8.157, 8.553, 24.216], [3.141, 10.096, 25.672], [5.058, 6.224, 20.507], [1.953, 4.909, 19.678], [0.381, 1.409, 23.642], [4.604, 1.845, 16.95], [10.664, 10.124, 25.715], [9.993, 1.549, 25.362], [4.443, 0.089, 18.018], [0.384, 8.367, 23.625], [7.539, 4.863, 19.847], [9.76, 4.887, 25.229], [3.267, 2.817, 18.398], [9.017, 1.157, 13.723], [1.792, 6.666, 21.986], [1.348, 10.212, 21.903], [0.409, 4.978, 23.533], [3.252, 6.753, 25.6], [8.181, 4.701, 24.045], [0.457, 1.601, 21.46], [0.756, 3.212, 25.509], [8.626, 6.579, 25.69], [6.912, 10.157, 23.989], [9.577, 7.923, 18.116], [1.684, 4.883, 16.86], [5.612, 5.138, 23.537], [3.988, 4.632, 19.191], [5.72, 1.497, 23.753], [5.699, 8.077, 21.346], [4.396, 8.435, 25.11], [2.086, 3.208, 23.983], [5.593, 1.706, 21.528], [2.909, 8.462, 23.696], [1.797, 10.159, 24.066], [3.564, 6.458, 18.045], [4.448, 1.249, 25.363], [8.007, 10.196, 20.161], [9.844, 5.389, 18.341], [9.818, 8.228, 25.267], [0.566, 6.639, 25.571], [5.553, 8.422, 23.414], [2.986, 5.0, 23.755], [7.169, 3.145, 21.883], [5.973, 1.939, 26.371], [6.25, 4.927, 21.553], [7.27, 6.753, 17.612], [8.843, 3.159, 26.071], [7.122, 6.527, 24.172], [0.845, 4.972, 21.381], [8.232, 1.069, 24.641], [10.029, 6.439, 20.84], [4.515, 5.136, 25.264], [8.621, 6.708, 19.381], [0.486, 8.164, 13.697], [1.689, 3.154, 22.006], [1.627, 8.315, 19.827], [3.672, 3.213, 25.434], [9.04, 1.224, 21.118], [7.177, 6.715, 22.097], [6.535, 2.256, 16.649], [5.744, 6.965, 25.547], [2.926, 1.344, 23.842], [1.879, 6.663, 24.002], [8.224, 2.905, 20.057], [4.844, 3.607, 20.788], [6.204, 4.492, 26.051], [1.09, 1.437, 19.617], [8.459, 8.104, 16.289], [7.983, 8.788, 14.448], [0.555, 8.269, 21.434], [7.033, 3.006, 25.131], [6.618, 10.198, 21.901], [3.888, 0.96, 21.183], [8.396, 1.034, 16.452], [3.464, 2.904, 15.616], [4.582, 3.962, 13.208], [10.184, 1.975, 10.918], [1.626, 9.592, 17.633], [9.143, 9.44, 12.271], [4.397, 8.781, 20.084], [9.366, 3.75, 12.536], [9.309, 8.932, 20.895], [8.789, 2.908, 18.046], [0.444, 1.406, 16.687], [2.814, 10.393, 19.577], [4.499, 0.507, 15.392], [10.12, 3.484, 20.552], [8.644, 0.194, 18.42], [0.796, 3.305, 18.153], [7.01, 2.811, 13.461], [5.302, 8.189, 17.925], [5.215, 4.441, 17.576], [10.369, 5.966, 13.772], [4.904, 7.411, 15.852], [9.851, 9.638, 16.156], [3.088, 5.049, 11.914], [1.806, 7.462, 15.755], [6.714, 1.469, 19.871], [3.004, 1.354, 13.924], [8.922, 3.373, 15.154], [1.219, 6.995, 17.961], [6.201, 4.877, 14.953], [7.535, 4.584, 16.786], [7.003, 8.331, 19.769], [5.567, 8.993, 14.287], [2.17, 5.33, 13.976], [3.678, 5.319, 15.752]]}, "run_times": ["melt and quench of 2 cells with the learned potential PET-MAD, 64 runs (180 atoms): 2,198 to 5,347 s each on 4 vCPUs (AMD EPYC, Intel Xeon).", "r²SCAN relaxation, 127 runs (180 atoms): 214 to 1,680 s each on 16 vCPUs (AMD EPYC, Intel Xeon).", "HSE06 single point, 4 runs (180 atoms): 546 to 1,137 s each on 16 vCPUs (AMD EPYC, Intel Xeon)."]}